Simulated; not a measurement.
{"formula": "K6MgO4", "space_group": "P6_3mc", "property": "Bader charges", "method": {"name": "r²SCAN, with Bader's analysis of the density", "program": "our DFT code", "known_error": "In our tests on over 100 crystals, our DFT code's and VASP's mean charges of an element differed by 0.01 e in the median, and by about 0.3 e at most, in perchlorates, where our DFT code's match a calculation with all the electrons."}, "notes": ["A Bader charge is not an oxidation state: in a salt it's usually smaller, and in an alloy it also counts how the atoms share the space.", "Our own script averages the atoms' charges, and gives any maximum of the density on a bond between two like atoms of a non-metal or metalloid to those atoms.", "The remaining notes are on the crystal's structure and ground state.", "The gap in r²SCAN is typically 20 to 30% too narrow, by our tests."], "structure": {"cell": {"a": 8.451, "c": 6.571}, "sites": [["K", "6c", 0.1444, 0.8556, 0], ["K", "6c", 0.4645, 0.5355, 0.322], ["Mg", "2b", "1/3", "2/3", 0.717], ["O", "2b", "1/3", "2/3", 0.0219], ["O", "6c", 0.2016, 0.7984, 0.6172]], "relaxed_in": "r²SCAN", "starting_structure": "a calculated one from the Materials Project"}, "values": {"mean_charges_e": {"K": 0.77, "Mg": 1.7, "O": -1.58}, "mean_basin_volumes_Å3": {"K": 19.5, "Mg": 5.2, "O": 19.9}}, "ground_state": {"method": "r²SCAN", "program": "our DFT code", "energy_above_hull_meV_per_atom": 0, "magnetic_order": "none"}, "run_times": {"this_property": ["Our DFT code, r²SCAN single point with Bader charges (22 atoms, 150 k-points): 37 s on 4 vCPUs (AMD EPYC)."]}}